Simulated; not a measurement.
{"formula": "MgGeF6·6H2O", "space_group": "P2_1/c", "property": "effective masses", "method": {"name": "r²SCAN+rVV10 without spin–orbit coupling or phonons, as the bare bands' conductivity masses, averaged over each edge's carriers at 300 K", "program": "The DFT code and BoltzTraP2 26.3.1"}, "notes": ["A carrier's mass is the harmonic mean over directions.", "The distance to the next band is the least at one k-point, among the states within 0.1 eV of the edge.", "A density-of-states mass gives the effective density of states at 300 K, and can lie under the conductivity mass where a band isn't parabolic.", "The remaining notes are on the crystal's structure and ground state.", "In a crystal of molecules, the gap in r²SCAN+rVV10 was typically 35 to 45% narrower than by G₀W₀ in our tests."], "caution": "Some of these results are doubtful; see the notes after them.", "structure": {"cell": {"a": 6.423, "b": 9.378, "c": 8.456, "beta": 98.89}, "sites": [["Mg", "2a", 0, 0, 0], ["Ge", "2d", 0.5, 0, 0.5], ["O", "4e", 0.0565, 0.0484, 0.7756], ["O", "4e", 0.164, 0.1769, 0.0908], ["O", "4e", 0.2765, 0.6158, 0.5329], ["H", "4e", 0.0442, 0.5738, 0.8178], ["H", "4e", 0.1929, 0.0386, 0.7411], ["H", "4e", 0.2699, 0.7183, 0.5158], ["H", "4e", 0.2364, 0.1797, 0.2003], ["H", "4e", 0.2449, 0.235, 0.0271], ["H", "4e", 0.3839, 0.5996, 0.6252], ["F", "4e", 0.2539, 0.5958, 0.9765], ["F", "4e", 0.3682, 0.1539, 0.4027], ["F", "4e", 0.4489, 0.066, 0.6905]], "relaxed_in": "r²SCAN+rVV10", "starting_structure": "a calculated one from the Materials Project"}, "values": {"electron_mass_mₑ": 0.64, "electron_masses_by_direction_mₑ": {"at 9° from [101]": 0.62, "along b": 0.65, "at 22° from a": 0.67}, "electron_density_of_states_mass_mₑ": 0.63, "effective_density_of_conduction_states_at_300_K_per_cm3": 1.3e+19, "conduction_bottom_at": "Γ", "distance_to_the_next_conduction_band_eV": 1.08, "hole_mass_mₑ": 19, "hole_masses_by_direction_mₑ": {"at 9° from c": 8.7, "along b": 41, "at 9° from the normal to the bc plane": 48}, "hole_density_of_states_mass_mₑ": 14, "effective_density_of_valence_states_at_300_K_per_cm3": 1.4e+21, "valence_top_at": "Γ", "distance_to_the_next_valence_band_eV": 0.0}, "ground_state": {"method": "r²SCAN+rVV10", "program": "dft", "energy_above_hull_meV_per_atom": 6, "magnetic_order": "none"}, "notes_on_the_results": {"notes": ["A check of the slopes at some points suggests that the interpolation makes the holes about 8% too heavy."], "on_the_method": {"known_error": "We have no test on crystals of molecules or on bands as narrow as its holes', whose masses depend strongly on the functional, and whose real carriers often hop as small polarons."}}, "run_times": {"this_property": ["r²SCAN+rVV10 single point with band energies, 5 runs (52 atoms, 24 k-points): from 22 s (bands at 40 k-points) to 68 s (bands at 172 k-points) on 16 vCPUs, summing to 3.5 min.", "BoltzTraP2, band interpolation and Boltzmann transport (52 atoms, 9 bands, 397 irreducible k-points): 5 s on 4 vCPUs (Intel Xeon).", "Together these used 57 vCPU-minutes."]}}